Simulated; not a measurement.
{"formula": "Li2CaGeO4", "space_group": "I-42m", "property": "point defect", "of": {"defect": "Ge on Li's site"}, "method": {"name": "HSE06 supercell at one k-point, with the atoms held where r²SCAN left them after a search in PBEsol, and corrected for its size", "program": "VASP 6.6.1, with our DFT code for the band gap and the permittivities, and pydefect 0.10.1 for the correction"}, "notes": ["Charges from +3 to −3 were calculated, in a supercell of 64 atoms whose images lie 9.8 Å apart. There, at one mean-value k-point, away from Γ, VASP relaxed 25 defect structures with PBEsol, and then, with r²SCAN, the best at each charge that the defect held. A relaxation stops, often at its first step in the second functional, once it is predicted to gain under 4 meV more in the first or 8 meV in the second, and that gain is counted. One that runs out of steps may have up to 50 meV left. The size correction (after Kumagai and Oba) uses a static permittivity of 8.2 to 12.1 by axis.", "Only the nearest neighbours are listed, so longer bonds may be left out.", "The remaining notes are on the crystal's structure and ground state.", "The gap in r²SCAN is typically 20 to 30% too narrow, by our tests."], "caution": "Some of these results are doubtful; see the notes after them.", "values": {"host_band_gap_eV": 6.17, "stable_charges": null, "transition_levels": [{"charges": "+3/+1", "above_valence_band_eV": 2.77, "below_conduction_band_eV": 3.41}, {"charges": "+1/0", "above_valence_band_eV": 5.01, "below_conduction_band_eV": 1.17}, {"charges": "0/-2", "above_valence_band_eV": null, "below_conduction_band_eV": null}, {"charges": "-2/-3", "above_valence_band_eV": 5.62, "below_conduction_band_eV": 0.56}]}, "structure": {"cell": {"a": 5.124, "c": 6.583}, "sites": [["Li", "4d", 0, 0.5, 0.25], ["Ca", "2a", 0, 0, 0], ["Ge", "2b", 0, 0, 0.5], ["O", "8i", 0.2019, 0.2019, 0.3508]], "relaxed_in": "r²SCAN", "starting_structure": "a measured one from the Crystallography Open Database"}, "ground_state": {"method": "r²SCAN", "program": "our DFT code", "energy_above_hull_meV_per_atom": 0, "magnetic_order": "none"}, "notes_on_the_results": {"notes": ["VASP then ran HSE06 on seven of the defect's structures and on the perfect cell, with the atoms held. Those are the states that were stable in r²SCAN or might become so, and the hybrid hasn't tested any other charge. The valence-band top is the perfect cell's highest level, moved by r²SCAN's step from its k-point to the true top, and the gap of 6.2 eV is HSE06's by our DFT code.", "At a charge of −1 it was run only without spin, between two states that have spin. So a lower state there may have been missed, and the level that skips it isn't settled.", "As the Fermi level rises through the gap, the defect's charge seems to go from +3 to +1, then 0, then −2, then −3. (+3/+1) lies 2.77 eV above the valence-band top and 3.41 eV below the conduction-band bottom. It takes more than one electron at once, but there the charge +2 lies 0.08 eV higher, so near that a negative U isn't shown. (+1/0) lies 5.01 eV above the valence-band top and 1.17 eV below the conduction-band bottom. (0/−2) isn't settled, and came out 5.16 eV above the valence-band top and 1.02 eV below the conduction-band bottom. It takes more than one electron at once, but there the charge −1 lies 0.02 eV higher, so near that a negative U isn't shown. (−2/−3) lies 5.62 eV above the valence-band top and 0.56 eV below the conduction-band bottom.", "Counting from the valence-band top, the study from r²SCAN's energies, in the same gap, has (+3/+2) at 2.71 eV; (+2/+1) at 2.72 eV; (+1/0) at 4.94 eV; (0/−1) at 5.09 eV; (−1/−2) at 5.13 eV; (−2/−3) at 5.55 eV.", "At a charge of +3, it has 4 O at 1.79 Å, where Li had 4 O at 1.96 Å. At a charge of +1, it has 4 O at 1.97 to 2.09 Å, where Li had 4 O at 1.96 Å, and lies 0.5 Å off the site. At a charge of 0, with one unpaired electron and 56% of the atoms' spin on one Ge, it has 3 O at 2.05 to 2.19 Å, where Li had 4 O at 1.96 Å (of which 1 O is now 2.62 Å away), and one O atom has moved 0.9 Å away from the defect's site. At a charge of −2, with one unpaired electron and 52% of the atoms' spin on one Ge, it has 1 O at 1.86 Å, where Li had 4 O at 1.96 Å (of which 3 O are now 2.51 to 2.71 Å away), and lies 0.5 Å off the site, and one O atom has moved 1.1 Å off its site. At a charge of −3, it has 1 O at 1.92 Å, where Li had 4 O at 1.96 Å (of which 3 O are now 2.62 to 3.03 Å away), and 3 O atoms have moved 0.9 to 1.1 Å off their sites.", "HSE06 often makes so wide a gap too narrow, by a few tenths of an eV or, in the widest, by over 2 eV, so levels may lie further from one edge or both than is given, and one just inside the true gap may be missed."], "on_the_method": {"known_error": "This sort of defect wasn't checked systematically, but donors' levels deeper than 0.1 eV were 0.3 eV from measured ones on average, and anion vacancies' 0.5 eV."}}, "run_times": {"this_property": ["Our DFT code, r²SCAN single point (8 atoms, 5×5×5 k-mesh): 5 s on 4 vCPUs (AMD EPYC).", "Our DFT code, HSE06 single point with band energies (8 atoms, 75 k-points, bands at 3 k-points): 18 s on 16 vCPUs (AMD EPYC).", "Our DFT code, r²SCAN single point with band energies (8 atoms, 6×6×6 k-mesh, bands at 4 k-points): 7 s on 4 vCPUs (AMD EPYC).", "Our DFT code, r²SCAN DFPT Γ-point phonons, permittivity and Born charges with their ground state (8 atoms, 5×5×5 k-mesh, further k-points of its own for the field's response): 22 s on 4 vCPUs (AMD EPYC).", "pydefect, finite-size charge corrections, 34 runs: 2 to 3 s each on 4 vCPUs, summing to 78 s.", "Its runs, timed or not, include those on the perfect crystal, and the semilocal search for the defect's structures."]}}